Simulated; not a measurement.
{"formula": "BiAlO3", "space_group": "R3m", "property": "Seebeck coefficient against doping and temperature", "of": {"carriers": "holes"}, "method": {"name": "Boltzmann equation at a constant relaxation time, on HSE06's bands with spin–orbit coupling, as our own script fitted them to its levels and r²SCAN's", "program": "The DFT code and BoltzTraP2 26.3.1", "known_error": "In our only tests with gaps over 1 eV in r²SCAN, on three oxides and TiCoSb, whose gaps reach 2.2 eV, it fell short of all 14 measured coefficients, typically by a third."}, "notes": ["BoltzTraP2 interpolated the bands from 655 k-points that symmetry leaves distinct, and misses further points near the edges by about 1 meV.", "Each mass is that of one parabolic band with as many holes and the same conductivity or Seebeck coefficient.", "The values without an axis are for grains of all orientations side by side.", "While one sign of carrier conducts, the coefficient depends on how the relaxation time changes with energy, and not on its length. The second set of values has scattering in proportion to the density of states, which in doped crystals missed measurements by more, nearly always falling short, and sometimes had the wrong sign.", "Doping only moves the Fermi level in the static crystal's bands, which is crude at 10²¹ per cm³. Phonon drag and polarons are left out, and whether the crystal can be so doped or so heated isn't calculated.", "The remaining notes are on the crystal's structure and ground state.", "A measured crystal that otherwise matches it is reported with a distortion to a lower symmetry, which the calculated one lacks.", "The measured crystal that matches it was made under high pressure, and may be only metastable at normal pressure.", "With spin–orbit coupling a gap in r²SCAN is usually too narrow, so it needn't be nearer the real one than the gap without."], "caution": "Some of these results are doubtful; see the notes after them.", "values": {"net_doping_per_cm3": [1e+18, 1e+19, 1e+20, 1e+21], "seebeck_coefficient_microvolt_per_K": {"300 K": [612, 417, 248, 125], "600 K": [780, 582, 388, 214], "900 K": [849, 651, 453, 263]}, "seebeck_coefficient_with_scattering_by_density_of_states_microvolt_per_K": {"300 K": [489, 294, 120, 54], "600 K": [633, 436, 247, 110], "900 K": [727, 529, 335, 168]}, "seebeck_coefficient_by_axis_microvolt_per_K": {"a": {"300 K": [614, 420, 250, 126], "600 K": [782, 584, 390, 215], "900 K": [849, 651, 454, 263]}, "c": {"300 K": [604, 409, 238, 118], "600 K": [770, 573, 379, 209], "900 K": [847, 649, 452, 264]}}, "conductivity_over_relaxation_time_1e18_per_ohm_m_s": {"300 K": [0.019, 0.19, 1.9, 19], "600 K": [0.018, 0.18, 1.8, 18], "900 K": [0.018, 0.18, 1.8, 18]}, "conductivity_over_relaxation_time_by_axis_1e18_per_ohm_m_s": {"a": {"300 K": [0.022, 0.22, 2.2, 23], "600 K": [0.022, 0.22, 2.2, 22], "900 K": [0.022, 0.22, 2.2, 21]}, "c": {"300 K": [0.012, 0.12, 1.2, 11], "600 K": [0.011, 0.11, 1.1, 10], "900 K": [0.01, 0.1, 1.0, 9.9]}}, "fermi_level_below_the_valence_band_top_eV": {"300 K": [-0.1, -0.04, 0.03, 0.13], "600 K": [-0.29, -0.17, -0.05, 0.09], "900 K": [-0.51, -0.34, -0.15, 0.04]}, "conductivity_mass_in_electron_masses": {"300 K": [1.5, 1.5, 1.5, 1.5], "600 K": [1.5, 1.5, 1.5, 1.5], "900 K": [1.6, 1.6, 1.6, 1.6]}, "seebeck_mass_in_electron_masses": {"300 K": [2.5, 2.6, 3.1, 4.7], "600 K": [4.6, 4.6, 4.7, 5.4], "900 K": [5.2, 5.2, 5.3, 5.4]}, "highest_power_factor_over_relaxation_time_1e10_W_per_m_K2_s": {"300 K": 29, "600 K": 84, "900 K": 120}, "doping_at_that_power_factor_per_cm3": {"300 K": 1e+21, "600 K": 1e+21, "900 K": 1e+21}, "seebeck_coefficient_at_that_power_factor_microvolt_per_K": {"300 K": 125, "600 K": 214, "900 K": 263}, "gap_of_these_bands_eV": 3.71}, "structure": {"cell": {"a": 5.375, "c": 6.728}, "sites": [["Bi", "3a", 0, 0, 0], ["Al", "3a", 0, 0, 0.4416], ["O", "9b", 0.161, 0.839, 0.2483]], "relaxed_in": "r²SCAN", "starting_structure": "a calculated one from the Open Quantum Materials Database"}, "ground_state": {"method": "r²SCAN", "program": "dft", "energy_above_hull_meV_per_atom": 57, "magnetic_order": "none"}, "notes_on_the_results": {"notes": ["The bands are r²SCAN's, corrected by a fit to HSE06's own levels at 82 k-points. Near the edges the fit misses a point that is left out of it by about 7 meV, on average.", "The bands have a gap of 3.71 eV, against a gap of 2.86 eV in r²SCAN with spin–orbit coupling.", "Within 0.3 eV of their top, the valence bands have maxima at the zone-boundary point k = (0, 0, 1.5) (one valley), at the zone-boundary point k = (0.5, 0, 0.5) (one valley, 0.08 eV lower), at the zone-boundary point k = (0.5, 0, 0.5) (2 valleys, 0.08 eV lower), at the zone-boundary point k = (0, 0, 1.5) (one valley, 0.25 eV lower) and further off at other points. Here k is in the reciprocal axes of the conventional cell. Valleys with a barrier of under 15 meV between them count as one.", "The highest power factor is sought among the dopings of 10¹⁷ to 10²¹ per cm³ that give the coefficient the carriers' own sign, and leave the Fermi level within 0.5 eV of the gap. At 300, 600 and 900 K it is still rising at one of those limits.", "The remaining notes are on the crystal's structure and ground state.", "The crystal's relaxation began in space group Cm with 5 atoms in the primitive cell, and ended within 0.03 Å of the higher symmetry of space group R3m.", "Another structure of this formula, one built by analogy with a form of BiGaO₃, in space group Pcca, lies 10 meV per atom below the crystal.", "Without spin–orbit coupling, a wide gap in r²SCAN of an oxide of Bi is typically within about 10% of the measured edge of absorption."]}, "run_times": {"this_property": ["r²SCAN+SOC single point with band energies, 4 runs (5 atoms, 144 k-points): from 9 s (bands at 162 k-points) to 16 s (bands at 265 k-points) on 16 vCPUs (AMD EPYC), summing to 46 s.", "r²SCAN+SOC single point with band energies, 2 runs (5 atoms, 144 k-points): 13 s (bands at 34 k-points) and 14 s (bands at 31 k-points) on 4 vCPUs (AMD EPYC).", "Gaussian-process model of a hybrid's correction to the bands, 3 runs: 2 to 3 s each on 4 vCPUs (AMD EPYC), summing to 8 s.", "HSE06+SOC single point with band energies, 2 runs (5 atoms, 108 k-points, light settings): 35 s (bands at 20 k-points) and 50 s (bands at 28 k-points) on 16 vCPUs (AMD EPYC).", "BoltzTraP2, band interpolation and Boltzmann transport (5 atoms, 8 bands, 655 irreducible k-points): 20 s on 4 vCPUs (AMD EPYC).", "BoltzTraP2, band interpolation and search for valleys (5 atoms, 8 bands, 655 irreducible k-points): 14 s on 4 vCPUs (AMD EPYC).", "Together these used 40 vCPU-minutes."]}}